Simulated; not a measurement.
{"formula": "Mn", "space_group": "R3c", "property": "magnetic moments under pressure", "method": {"name": "r²SCAN, from cells of slightly less and more volume with the shape and atoms relaxed, at 0 K", "program": "dft", "known_error": "In our tests of r²SCAN on three strongly magnetic metals, the net moment's fall with pressure was within 12% of the measured one in two of them, but three times too small in YFe₂, and in 29 crystals whose d ln m/d ln V was 1 or more, another meta-GGA found no magnetic order in half, and typically differed by a factor of two in the rest."}, "notes": ["r²SCAN can give V, Cr or Mn moments that are too large, or that the real metal lacks, and may then make it far too soft. In one test, on ten metals in which a third or more of the atoms were of those elements and had at least 1 μB, three bulk moduli were 24 to 43% below the measured ones, and the rest within 18%.", "The remaining notes are on the crystal's structure and ground state.", "A non-collinear magnetic order, of which none was calculated, may be lower.", "r²SCAN can give a metal moments that are too large, or that the real one lacks, and can choose the wrong order.", "r²SCAN's large moments on Mn made several metals' volumes over 5% too large in our tests."], "values": {"log_moment_slope_with_log_volume": 0.79, "hydrostatic_bulk_modulus_GPa": 65.9}, "measured": ["Measured on Mn (I-43m): bulk modulus 118 GPa (293 K).", "Measured on Mn (I-43m): bulk modulus 119 GPa (298 K).", "Measured on Mn (I-43m): bulk modulus 131 GPa (powder, X-ray diffraction in a diamond anvil cell to 42 GPa)."], "structure": {"cell": {"a": 6.769, "c": 8.648}, "sites": [["Mn", "6a", 0, 0, 0], ["Mn", "18b", 0.0324, 0.2527, 0.2542]], "relaxed_in": "r²SCAN", "starting_structure": "a calculated one from the Open Quantum Materials Database"}, "ground_state": {"method": "r²SCAN", "program": "dft", "energy_above_hull_meV_per_atom": 64, "magnetic_order": "antiferromagnetic"}, "notes_on_the_results": {"notes": ["With 2% less and more volume (steps of 0.02 in ln V), and the shape and atoms relaxed, in the same magnetic order, the pressure changes by +1.36 and −1.27 GPa, which is a bulk modulus of 65.9 GPa. Each 1% of volume changes a by 0.32% and c by 0.36%.", "The integral of the spin density's size, which is 3.74 μB per atom, changes by −1.62% when squeezed and by +1.55% when stretched, so d ln m/d ln V is 0.79.", "The remaining notes are on the crystal's structure and ground state.", "The crystal's relaxation began in space group Pm-3n with 8 atoms in the primitive cell, and didn't keep that symmetry.", "Another structure of this formula, in space group Im-3m, lies 64 meV per atom below the crystal."]}, "run_times": {"this_property": ["r²SCAN relaxation in a fixed cell, 5 runs (8 atoms, 864 k-points, spin-polarised): from 28 s (1 step) to 89 s (4 steps) on 16 vCPUs (Intel Xeon), summing to 4.7 min."]}}